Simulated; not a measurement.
{"formula": "C7H14N2O4", "space_group": "P-1", "property": "relaxed structure and formation energy", "method": {"name": "r²SCAN+rVV10", "program": "dft", "known_error": "On molecular and organic crystals with hydrogen in our tests, none with a Hubbard U, it put 14 formation energies 0.1 eV per atom below their measured enthalpies, and made volumes 5% too small, on average. Its competing phases and elements may have used any of our builds. Put on one zero, their energies agreed within 0.13 meV per atom in nine of ten, but about one magnetic run in fifty ended in another state."}, "notes": ["The hull is built from a list of measured and predicted phases of these elements, in the same method. Most of those were relaxed by a learned potential and then loosely by DFT, which in a few left the potential's cell as it was.", "The formation energy leaves out zero-point energy, which matters with so much hydrogen.", "The cohesive energy is relative to free atoms, and not to free molecules.", "An organic compound can lie far above the hull and still keep, since its bonds change only over high barriers.", "The groups are judged by their atoms' distances, and leave out bonds to metals.", "A label such as C1 counts that element's sites, in the structure's order.", "The formation energy is relative to graphite, H₂ molecules, O₂ molecules and N₂ molecules.", "Our list of phases has no other structure of this formula, so none was compared.", "In a crystal of molecules, the gap in r²SCAN+rVV10 was typically 35 to 45% narrower than by G₀W₀ in our tests."], "values": {"formation_energy_eV_per_atom": -0.449, "energy_above_hull_meV_per_atom": 138, "cohesive_energy_eV_per_atom": 4.44, "band_gap_eV": 4.78, "gap_is_direct": false, "least_direct_gap_eV": 4.79, "density_g_per_cm3": 1.42, "volume_Å3_per_atom": 8.25, "magnetic_order": "none", "covalent_groups_of_non_metals_per_formula_unit": {"C7H10N2O2": 1, "H2O": 2}, "dimensions_of_bonding": 0, "is_polar": false, "nearest_neighbours_Å": {"H–O": 0.97, "C–H": 1.08, "C–O": 1.25, "C–N": 1.33}, "neighbours": {"C1 and C3": "1 H at 1.08 Å, 1 C at 1.36 Å and 1 N at 1.38 Å (C–C–N 107°)", "C2": "1 H at 1.08 Å and 2 N at 1.33 Å (N–C–N 108°)", "C4": "3 H at 1.09 Å and 1 N at 1.46 Å", "C5": "2 H at 1.09 Å (110° apart), 1 N at 1.46 Å and 1 C at 1.52 Å (N–C–C 112°)", "C6": "2 O at 1.25 and 1.27 Å (124° apart) and 1 C at 1.52 Å", "C7": "2 H at 1.09 and 1.10 Å (108° apart) and 2 C at 1.52 Å (C–C–C 111°)", "H1, H3, H5, H6, H7, H8, H10, H12, H13 and H14": "1 C at 1.08 to 1.10 Å", "H2, H9 and H11": "1 O at 0.97 to 0.98 Å, facing 1 O at 1.78 to 1.80 Å (O–H···O 164 to 172°)", "H4": "1 O at 0.99 Å, facing 1 O at 1.71 Å (O–H···O 164°)", "O1 and O4": "2 H at 0.97 to 0.99 Å (102 to 105° apart)", "O2 and O3": "1 C at 1.25 to 1.27 Å", "N1 and N2": "3 C at 1.33 to 1.46 Å"}, "lowest_mixture_of_other_formulas": [{"formula": "NH3·H2O", "space_group": "Pbca", "share_of_atoms": 0.518, "formation_energy_eV_per_atom": -0.675}, {"formula": "C", "share_of_atoms": 0.259}, {"formula": "H2O", "space_group": "R-3", "share_of_atoms": 0.222, "formation_energy_eV_per_atom": -1.067, "structure_is_from": "the Materials Project"}], "energy_above_that_mixture_meV_per_atom": 138}, "structure": {"cell": {"a": 7.296, "b": 8.163, "c": 8.73, "alpha": 114.78, "beta": 105.09, "gamma": 94.34}, "sites": [["C", "2i", 0.0194, 0.2191, 0.3693], ["C", "2i", 0.0244, 0.7358, 0.3763], ["C", "2i", 0.168, 0.3558, 0.5041], ["C", "2i", 0.2569, 0.5164, 0.8401], ["C", "2i", 0.2785, 0.9764, 0.6462], ["C", "2i", 0.3651, 0.9516, 0.1885], ["C", "2i", 0.445, 0.9065, 0.7283], ["H", "2i", 0.0123, 0.8444, 0.7731], ["H", "2i", -0.0129, 0.1834, 0.9736], ["H", "2i", 0.0869, 0.7498, 0.2817], ["H", "2i", 0.1889, 0.1438, 0.0283], ["H", "2i", 0.2081, 0.6462, 0.8744], ["H", "2i", 0.2419, 0.4636, 0.9327], ["H", "2i", 0.2506, 0.0957, 0.7493], ["H", "2i", 0.2914, 0.4354, 0.5019], ["H", "2i", 0.2686, 0.4353, 0.2022], ["H", "2i", 0.3122, 0.014, 0.5493], ["H", "2i", 0.3724, 0.6403, 0.2871], ["H", "2i", 0.4067, 0.5362, 0.8415], ["H", "2i", 0.4152, 0.8735, 0.8296], ["H", "2i", 0.4642, 0.78, 0.6253], ["O", "2i", 0.1249, 0.2353, 0.0017], ["O", "2i", 0.2347, 0.958, 0.0638], ["O", "2i", 0.3452, 0.8377, 0.2471], ["O", "2i", 0.3681, 0.5323, 0.3082], ["N", "2i", 0.0981, 0.8359, 0.5528], ["N", "2i", 0.1375, 0.3806, 0.6609]], "relaxed_in": "r²SCAN+rVV10", "before_relaxation": {"source": "a measured one from the Crystallography Open Database", "space_group": "P-1", "cell": {"a": 7.383, "b": 8.417, "c": 8.837, "alpha": 113.26, "beta": 105.18, "gamma": 95.99}, "sites": [["C", "2i", 0.0161, 0.2175, 0.3747], ["C", "2i", 0.0316, 0.7383, 0.3782], ["C", "2i", 0.1611, 0.3515, 0.5048], ["C", "2i", 0.2469, 0.5109, 0.8342], ["C", "2i", 0.2825, 0.9779, 0.641], ["C", "2i", 0.3653, 0.9404, 0.1831], ["C", "2i", 0.4459, 0.9187, 0.732], ["H", "2i", 0.0008, 0.8302, 0.7464], ["H", "2i", 0.01, 0.186, 0.978], ["H", "2i", 0.0863, 0.7483, 0.2953], ["H", "2i", 0.185, 0.147, 0.026], ["H", "2i", 0.2009, 0.6207, 0.8608], ["H", "2i", 0.2369, 0.4662, 0.9193], ["H", "2i", 0.2599, 0.0845, 0.7282], ["H", "2i", 0.2656, 0.416, 0.4927], ["H", "2i", 0.283, 0.438, 0.211], ["H", "2i", 0.3196, 0.0112, 0.5558], ["H", "2i", 0.376, 0.619, 0.281], ["H", "2i", 0.3819, 0.5353, 0.84], ["H", "2i", 0.4121, 0.8927, 0.8224], ["H", "2i", 0.463, 0.8077, 0.6461], ["O", "2i", 0.135, 0.2262, 0.0011], ["O", "2i", 0.236, 0.9505, 0.0639], ["O", "2i", 0.3474, 0.825, 0.2359], ["O", "2i", 0.3672, 0.5287, 0.3053], ["N", "2i", 0.1029, 0.8375, 0.5497], ["N", "2i", 0.1286, 0.377, 0.6581]]}}, "measured": ["Measured at 183 K: a = 7.383 Å, b = 8.417 Å, c = 8.837 Å, α = 113.26°, β = 105.18° and γ = 95.99° (Braun et al., CrystEngComm, 2018; COD 7231738). The relaxed volume is 5.9% smaller. In the measured cell, the relaxed fractional coordinates put every atom but H within 0.12 Å of its measured place, and every H within 0.24 Å. A measured place of H is often rough, above all where it was found with X-rays, which hardly see H and put it too near the atom that it is bonded to."], "notes_on_the_results": {"notes": ["DFT reaches this structure both by itself and after a learned potential has taken the relaxation's first steps. No distortion of lower symmetry was looked for, except any that an order of spins or orbitals brings, so the crystal may be unstable against one.", "Its volume ends 6% smaller than in the measured structure from which it began. The calculation leaves out thermal and zero-point expansion.", "The strongest bonds, judged by their lengths, form separate C₇H₁₀O₂N₂ and H₂O groups, and the shortest contact between those is H–O at 1.71 Å. Between atoms other than H it is O–O at 2.67 Å.", "No moments survive from a start with parallel spins.", "The band gap is indirect, from the zone-boundary point k = (0.5, 0, −0.5) to the zone-boundary point k = (0.5, 0.5, −0.5). The least direct gap lies at the zone-boundary point k = (0.5, 0.5, −0.5). Here k is in the reciprocal axes of the conventional cell."]}, "run_times": {"relaxation_and_ground_state": ["The learned potential PET-MAD, first guess at the structure, which DFT may not use (54 atoms): 46 s on 4 vCPUs (AMD EPYC).", "r²SCAN+rVV10 single point, 2 runs (54 atoms, 3×3×3 k-mesh, spin-polarised): 8 to 10 s each on 16 vCPUs (AMD EPYC).", "r²SCAN+rVV10 relaxation, 4 runs (54 atoms): from 11 s (36 k-points, 2 steps) to 22 s (3×3×3 k-mesh, 14 steps) on 16 vCPUs, summing to 67 s.", "r²SCAN+rVV10 single point with band energies, 3 runs (54 atoms, 36 k-points): from 9 s (bands at 15 k-points) to 24 s (bands at 118 k-points) on 16 vCPUs (AMD EPYC), summing to 47 s.", "Together these used 38 vCPU-minutes."]}}